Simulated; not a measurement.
{"title": "SbCl₃(g) → SbCl₂* + Cl*, at two neighbouring rebonded atoms at a step's foot (bare Si and bare Si) on otherwise H-covered Si(001)-2×1 with rebonded SB steps", "sort": "dissociative adsorption", "process": "epitaxy on Si from the vapour, or its doping, pretreatment or contamination", "equation": "SbCl₃(g) → SbCl₂* + Cl*", "surface": "H-covered Si(001)-2×1 with rebonded SB steps: a strip of the top layer, three dimers long, that repeats every eight surface spacings. The steps cross its dimer rows, and the lower terrace's first atoms are bonded to their edges. Each dangling bond bears H, except at the reacting site. The site is two neighbouring rebonded atoms at a step's foot (Si and Si), which are bare. What it costs to uncover a site isn't counted. In the equation, * marks a group on the surface.", "molecules": ["antimony trichloride"], "series": [{"series": "dissociative adsorption, as the face changes (reaction: SbCl₃(g) → SbCl₂* + Cl*; crystal: Si; cover of the other sites: H)", "what_changes": "the face", "here": "(001)-2×1 with rebonded SB steps, at two neighbouring rebonded atoms at a step's foot (bare Si and bare Si)"}, {"series": "dissociative adsorption, as the reaction changes (crystal: Si; face: (001)-2×1 with rebonded SB steps; cover of the other sites: H; at two neighbouring rebonded atoms at a step's foot (bare Si and bare Si))", "what_changes": "the reaction", "here": "SbCl₃(g) → SbCl₂* + Cl*"}], "method": {"slab": "The slab has 7 atomic layers, and was built at the bulk's r²SCAN+rVV10 lattice constants. Its lowest two layers are held, as is the underside's ending of H. The top's reconstruction and cover were chosen, and weren't tested against others. For this record DFT relaxed all but the 128 held atoms of the slab's 294 (Si₂₀₄H₉₀), in a periodic cell of 15.37 by 30.75 Å at 90° (4.73 nm²) that is 27.5 Å high.", "dft": "Plane-wave PAW DFT in our DFT code, with a cutoff of 510 eV (around which the plane waves fade out), the single k-point (0.25, 0.25), Gaussian smearing of 0.02 eV and a dipole correction. Each gas is one molecule in a box, at the same cutoff. Structures were converged on r²SCAN+rVV10's own forces, to 0.03 eV/Å unless a doubt says otherwise, by our optimiser, in which a learned potential only chooses the next point. Each energy is then a single point with a search for lower electronic states, magnetic ones included. The values in HSE06-D3(BJ), rev-vdW-DF2, RPBE and ωB97M-V are such single points on r²SCAN+rVV10's structures, and not those methods' own minima or saddles. RPBE has no dispersion term, so can put a state that dispersion binds, as it does a large adsorbed molecule, far too high.", "search": "Paths were searched with the potential PET-MAD (PET-MAD-S 1.6, learned from r²SCAN without spin), with D3(BJ) added. From 2 choices of reacting atoms it relaxed 142 poses with the bonds half made, tried to climb from 20 of them to saddles, and drove the bonds from 10 other starts, and found 11 paths, repeats included. One of the lowest paths was then tried in DFT. A lower path, or another reaction altogether, may exist. Any barrier between the gas and the path's start wasn't searched for in DFT.", "zero_point_terms": "They are harmonic, from the vibrations of 11 atoms at and around the reacting bonds, with all the others held. Each is for r²SCAN+rVV10's own states, and needn't suit a method whose value is between others."}, "known_errors": ["This sort of step missed our check against measurements. Against 3 measured activation energies of hydrides' and HCl's sticking on Si(001) and Ge(001), with zero-point terms added and the lowest of our mechanisms for each, r²SCAN+rVV10 was off by 0.33 eV on average (98% of their mean size), and too low in each. On the same structures the error was 0.26 eV (77%) in HSE06-D3(BJ), 0.21 eV (62%) in rev-vdW-DF2, 0.19 eV (57%) in RPBE. An apparent activation energy of sticking is only a rough measure of the saddle's energy from the gas.", "In 94 random steps of this kind, a second search with two to four times the tries found a path more than 0.1 eV lower, or one with no barrier, in 6, where barriers averaged 1.0 eV. Six slower ones hadn't ended, and neither search can find a mechanism that wasn't among its routes.", "On our structures, mostly of non-metals, VASP's single points repeated 133 of r²SCAN+rVV10's barriers to 0.008 eV on average (1% of their mean size), and 159 reaction energies to 0.012 eV (1%). A finer k-mesh moved such values by under 0.01 eV on average (under 1%), and by 0.17 eV at most.", "Energies are electronic ones, extrapolated to no smearing, with no zero-point, thermal or entropy terms and no spin–orbit coupling. They hold for this slab and coverage, and the slab's size wasn't varied for this case."], "reacting_bonds": {"site_and_mechanism": "SbCl₂ goes to a surface Si atom and Cl to the other", "bonds_to_form": ["Sb295–Si24", "Cl296–Si23"], "bonds_to_break": ["Sb295–Cl296"]}, "outcome": "No barrier was found along this path. DFT followed it downhill to the reacted state. It starts 0.29 eV below the reactants apart, with the gas's nearest atom 3.3 Å from one of the surface's.", "values": [{"quantity": "barrier from the path's start to its end", "definition": "No saddle was found, in r²SCAN+rVV10. The other methods didn't test that.", "eV": {"r²SCAN+rVV10": 0.0}}, {"quantity": "reaction energy", "definition": "The energy of the path's end less that of the reactants apart. It's negative where the step releases energy. The product is the minimum in which this path ends, and may not be the lowest.", "eV": {"r²SCAN+rVV10": -3.08, "HSE06-D3(BJ)": -3.39, "rev-vdW-DF2": -3.04, "RPBE": -1.95, "ωB97M-V": -3.59}, "agreement": "The slab's 4 methods with dispersion agree on the sign, and span 0.55 eV, or 18% of r²SCAN+rVV10's value. RPBE, without dispersion, has the same sign as r²SCAN+rVV10.", "zero_point_term_to_add_eV": {"r²SCAN+rVV10": 0.04}}, {"quantity": "reaction energy to the lowest product found", "definition": "The same equation's energy, to the lowest product of a separate search over sites and conformers, which a learned potential proposed and DFT relaxed. No path to that product was calculated. This case's series take this value. Its route or site, before it relaxed: SbCl₂ goes to a surface Si atom and Cl to the other. In it Si23 is bonded to Cl296, Si55, Si54 and Si27; Si24 is bonded to Si55, Si56, Si28 and Sb295; Sb295 is bonded to Cl297, Cl298 and Si24; Cl296 is bonded to Si23.", "eV": {"r²SCAN+rVV10": -3.2, "HSE06-D3(BJ)": -3.52, "rev-vdW-DF2": -3.18, "RPBE": -2.25, "ωB97M-V": -3.69}, "agreement": "The slab's 4 methods with dispersion agree on the sign, and span 0.51 eV, or 16% of r²SCAN+rVV10's value. RPBE, without dispersion, has the same sign as r²SCAN+rVV10."}], "states": {"about": "All of these are r²SCAN+rVV10's, unless a key names another method. An atom's number is its place in the cell, and a bonded neighbour is any atom within about 1.3 times the sum of the covalent radii, which at a saddle can be a mere contact. Energies count from the surface before the step, with any arriving gas far away. Bader's charges are left out where their basins were doubtful, and on a slab with covalent bonds between like atoms, where their signs can mislead. Löwdin's are on another scale, and are too positive by the electrons that their orbitals miss, as their mean shows. Atoms' moments are Hirshfeld's. A slab's gap and edges are those of the whole thin slab at its k-points, surface states and underside included, so they aren't the material's own. Those points omit Γ, so they can overstate even the slab's gap, and serve only to compare states. Where a molecule has no bound empty level, its LUMO is a state of its box. The dipole is the whole cell's, and is positive where its positive end is on top.", "in_order": [{"state": "the surface before the step", "is": "a minimum", "bonded_neighbours_Å": {"Si23": "Si55 2.37, Si54 2.38, Si27 2.50", "Si24": "Si55 2.37, Si56 2.38, Si28 2.50"}, "loewdin_charges_e": {"Si23": 0.04, "Si24": 0.04, "mean of all atoms": 0.04}, "moments_muB": {"cell": 0.0, "Si24": 0.59, "Si23": -0.59}, "gap_eV": {"r²SCAN+rVV10": 1.2, "HSE06-D3(BJ)": 1.56}, "band_edges_from_the_vacuum_eV": {"r²SCAN+rVV10": {"highest_filled": -5.09, "lowest_empty": -3.89}, "HSE06-D3(BJ)": {"highest_filled": -5.27, "lowest_empty": -3.71}}, "dipole_e_Å": 0.45}, {"state": "the arriving gas", "is": "a molecule of SbCl₃", "lengths_Å": {"Sb295–Cl296": 2.34}, "bonded_neighbours_Å": {"Sb295": "Cl297 2.34, Cl296 2.34, Cl298 2.34", "Cl296": "Sb295 2.34"}, "loewdin_charges_e": {"Sb295": 1.09, "Cl296": -0.29, "mean of all atoms": 0.05}, "homo_lumo_gap_eV": {"r²SCAN+rVV10": 5.18, "HSE06-D3(BJ)": 5.82}}, {"state": "the path's start", "is": "no minimum, but the point from which DFT's free relaxation began, as the potential's search placed it", "energy_eV": -0.29, "lengths_Å": {"Sb295–Si24": 4.29, "Cl296–Si23": 3.88, "Sb295–Cl296": 2.35}}, {"state": "the path's end", "is": "a minimum", "energy_eV": -3.08, "lengths_Å": {"Sb295–Si24": 2.64, "Cl296–Si23": 2.1, "Sb295–Cl296": 3.69}, "bonded_neighbours_Å": {"Si23": "Cl296 2.10, Si55 2.40, Si54 2.40, Si27 2.48", "Si24": "Si55 2.38, Si56 2.40, Si28 2.52, Sb295 2.64", "Sb295": "Cl297 2.38, Cl298 2.38, Si24 2.64", "Cl296": "Si23 2.10"}, "loewdin_charges_e": {"Si23": 0.37, "Si24": 0.0, "Sb295": 0.77, "Cl296": -0.24, "mean of all atoms": 0.04}, "gap_eV": {"r²SCAN+rVV10": 1.41, "HSE06-D3(BJ)": 1.84}, "dipole_e_Å": 0.38}]}, "structures": {"about": "Positions in Å of the reacting groups and the atoms that hold them, with the vacuum along +z. The slab is periodic in its plane, so two bonded atoms may be printed a cell apart. The minima and saddles are r²SCAN+rVV10's.", "the path's start": "Si23 7.70 10.65 13.70; Si24 11.52 10.65 13.72; Si27 7.75 13.15 13.57; Si28 11.47 13.15 13.57; Si54 5.76 9.87 12.55; Si55 9.61 9.82 12.56; Si56 13.46 9.87 12.56; Sb295 11.42 9.98 17.96; Cl296 9.19 10.02 17.23; Cl297 10.97 9.76 20.26; Cl298 11.84 7.71 17.55", "the path's end": "Si23 7.70 10.71 13.71; Si24 11.49 10.63 13.71; Si27 7.74 13.18 13.53; Si28 11.46 13.15 13.57; Si54 5.76 9.88 12.56; Si55 9.59 9.84 12.52; Si56 13.46 9.87 12.57; Sb295 11.26 9.51 16.09; Cl296 7.67 10.26 15.76; Cl297 9.88 7.74 15.30; Cl298 13.27 8.25 15.91"}, "run_times": ["relaxations with the learned potential PET-MAD and D3(BJ) (294 atoms): 71 s on 8 vCPUs (AMD EPYC).", "r²SCAN+rVV10 relaxation in our DFT code, with the learned potential PET-MAD choosing the steps, 4 runs (294 atoms): 147 to 1,146 s each on 16 vCPUs (AMD EPYC, Intel Xeon).", "a run of our DFT code that needed more memory, 6 runs (294 to 298 atoms): 143 to 494 s each on 16 vCPUs (AMD EPYC, AMD EPYC 9755, Intel Xeon).", "r²SCAN+rVV10 single point in our DFT code, with a search for lower electronic states, 11 runs (294 to 298 atoms): 226 to 1,131 s each on 32 vCPUs (AMD EPYC, Intel Xeon, Intel Xeon 6975P-C).", "search for the step's paths with the learned potential PET-MAD and D3(BJ) (298 atoms): 3,840 s on 16 vCPUs (AMD EPYC).", "r²SCAN+rVV10 relaxation in our DFT code, with the learned potential PET-MAD choosing the steps, 5 runs (294 to 298 atoms): 334 to 1,347 s each on 32 vCPUs (AMD EPYC, Intel Xeon).", "r²SCAN+rVV10 relaxation of a molecule in our DFT code, with the learned potential PET-MAD choosing the steps (4 atoms): 27 s on 8 vCPUs (Intel Xeon).", "r²SCAN+rVV10 single point of a molecule in our DFT code, with a search for lower electronic states (4 atoms): 29 s on 8 vCPUs (AMD EPYC).", "r²SCAN+rVV10 search for saddles and their ends in our DFT code, with the learned potential PET-MAD choosing the steps (298 atoms): 2,394 s on 32 vCPUs (Intel Xeon).", "search for the lowest product with the learned potential PET-MAD and D3(BJ) (298 atoms): 522 s on 16 vCPUs (Intel Xeon).", "rev-vdW-DF2 single point in our DFT code, with a search for lower electronic states, 3 runs (294 to 298 atoms): 202 to 309 s each on 32 vCPUs (AMD EPYC, Intel Xeon, Intel Xeon 6975P-C).", "RPBE single point in our DFT code, with a search for lower electronic states, 2 runs (298 atoms): 234 to 547 s each on 16 vCPUs (AMD EPYC, AMD EPYC 9755).", "HSE06-D3(BJ) single point in our DFT code, with a search for lower electronic states (298 atoms): 54 s on one H100.", "ωB97M-V single point in our DFT code, with a search for lower electronic states, 2 runs (298 atoms): 264 to 274 s each on one H100.", "rev-vdW-DF2 single point of a molecule in our DFT code, with a search for lower electronic states (4 atoms): 31 s on 8 vCPUs (Intel Xeon).", "RPBE single point of a molecule in our DFT code, with a search for lower electronic states (4 atoms): 16 s on 8 vCPUs (Intel Xeon).", "HSE06-D3(BJ) single point of a molecule in our DFT code, with a search for lower electronic states (4 atoms): 40 s on 8 vCPUs (Intel Xeon).", "ωB97M-V single point of a molecule in our DFT code, with a search for lower electronic states (4 atoms): 61 s on 8 vCPUs (Intel Xeon).", "RPBE single point in our DFT code, with a search for lower electronic states (294 atoms): 213 s on 32 vCPUs (AMD EPYC).", "HSE06-D3(BJ) single point in our DFT code, with a search for lower electronic states (294 atoms): 51 s on one H200.", "ωB97M-V single point in our DFT code, with a search for lower electronic states (294 atoms): 304 s on one H200.", "HSE06-D3(BJ) single point in our DFT code, with a search for lower electronic states (298 atoms): 1,709 s on 32 vCPUs (Intel Xeon).", "a run of our DFT code that needed more memory (298 atoms): 2,230 s on 32 vCPUs (Intel Xeon).", "a run of our DFT code that needed more memory (298 atoms): 2,987 s on 60 vCPUs (Intel Xeon).", "r²SCAN+rVV10 force constants by finite differences in our DFT code (298 atoms): 3,221 s on 16 vCPUs (Intel Xeon).", "r²SCAN+rVV10 force constants by finite differences in our DFT code (4 atoms): 115 s on 8 vCPUs (Intel Xeon).", "r²SCAN+rVV10 force constants by finite differences in our DFT code (294 atoms): 4,057 s on 32 vCPUs (AMD EPYC)."]}